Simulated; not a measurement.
{"material": "RuO₂ on 6H-SiC(000-1)", "family": "contacts to silicon carbide", "design": {"semiconductor": "6H-SiC", "face": "(000-1)", "contact": "RuO2"}, "name": "RuO₂ on 6H-SiC(000-1)", "semiconductor": "6H-SiC", "semiconductor_face": "(000-1)", "contact": "RuO2", "contact_structure": "rutile type", "contact_space_group": "P4_2/mnm", "spin": "none, so any magnetic order is left out", "terminating_element": null, "segregated_element": null, "method": "Periodic cells of alternating semiconductor and contact, each with two interfaces and its own orientation of the contact, which takes the strain. The learned potential PET-MAD chose each cell's endings and arrangement. Our DFT code then relaxed all but the semiconductor's middle in r²SCAN (PAW, 480 eV). A barrier joins r²SCAN's Fermi level to the bulk's HSE06 band edges through the electrostatic potential in that middle, with spin–orbit coupling in the valence edge. It is the named face's, and the interface energy is the mean of that face's and the opposite one's. The interface energy is against the bulk semiconductor and the strained contact, whose strain energy is the learned potential's, at the chemical potentials given, which are in the middle of any range that is left free, and against the pure element for any added atoms. That with no reservoir has each cell at the potentials that favour it least, of those that the two crystals allow. A relaxation has settled once its forces are under 0.12 eV/Å and the next step promises under 0.03 eV, or once they are under 0.35 eV/Å and two steps have gained under 0.03 eV.", "check_against_measurements": {"summary": "This method failed its comparison with measurements on such contacts. Against 8 published barriers of cleanly laid or reacted contacts on bare 6H-SiC, it was 0.39 eV off (root mean square), and 0.18 eV too high on average. Seven more, on oxygen-covered 3C-SiC, were 0.71 eV too low. Over all 15, the difference between two contacts was 0.51 eV off, which is worse than the 0.41 eV of predicting none, and had the right sign in only 12 of 23 pairs that differ by 0.2 eV or more. Most compounds, and interface energies, are unchecked. The calculated gaps are 0.11 to 0.14 eV under the measured ones in Hara's thesis (Kyoto University). So these values are this method's, and aren't known to be a real contact's.", "properties": {}}, "notes": ["on this polar face the barrier is rough, as the potential's slope in the semiconductor's middle is followed in a straight line to the face", "every interface is clean and at 0 K; the search lets the outer 3 to 4 Å of each crystal mix, which for a reactive metal can take up most or all of the contact, as that may be only 11 Å thick", "the search is short and can miss the lowest arrangement, and the barriers have no image lowering or band bending", "the k-mesh is shifted to leave out the zone's centre, so states at a band's very edge aren't sampled; a negative barrier means that the Fermi level lies in the band, and its size is rough", "VASP supplied the band edges' small steps from the k-mesh to the true extrema, and the spin–orbit shift", "the search could add or remove outer atoms, so the element that meets the contact needn't be the one that usually ends this face"], "caution": "Some of these results are doubtful; see the notes after them.", "electron_barrier_eV": 1.9, "hole_barrier_eV": 1.01, "hse06_band_gap_eV": 2.91, "interface_energy_J_per_m2": -3.41, "interface_energy_with_no_reservoir_J_per_m2": -1.91, "values_are": "means over the cells", "cells_without_a_result": 0, "barrier_standard_error_eV": 0.27, "barrier_standard_error_is": "from the 0.27 eV by which such a contact's cells usually scatter", "chemical_potentials_against_the_elements_eV": {"Si": -0.36, "C": -0.36, "Ru": -1.77, "O": -0.89}, "cells": [{"contact_face": "(101)", "contact_strains_percent": [3.0, -2.2], "area_angstrom2": 49.2, "formula": "C48O40Ru16Si54", "electron_barrier_eV": 1.9, "hole_barrier_eV": 1.01, "interface_energy_J_per_m2": -3.41, "rough_electron_barrier_at_the_opposite_face_eV": 1.18, "k_mesh": [6, 4, 1], "largest_force_eV_per_angstrom": 0.199, "relaxation_settled": true, "thickest_mixed_layer_angstrom": 0.9, "contact_atoms": 56, "contact_atoms_over_3.6_angstrom_from_the_semiconductors": 26, "structure_from_the_learned_potential": {"lattice_angstrom": [[4.615, 2.664, 0.0], [-4.615, 7.993, 0.0], [-1.315, 1.961, 34.408]], "species": ["O", "O", "Ru", "Ru", "Ru", "Ru", "O", "O", "O", "Si", "Si", "O", "O", "O", "O", "O", "O", "Si", "Si", "Si", "Si", "Si", "Si", "C", "C", "C", "C", "C", "C", "Si", "Si", "Si", "Si", "Si", "Si", "C", "C", "C", "C", "C", "C", "Si", "Si", "Si", "Si", "Si", "Si", "C", "C", "C", "C", "C", "C", "Si", "Si", "Si", "Si", "Si", "Si", "C", "C", "C", "C", "C", "C", "Si", "Si", "Si", "Si", "Si", "Si", "C", "C", "C", "C", "C", "C", "Si", "Si", "Si", "Si", "Si", "Si", "C", "C", "C", "C", "C", "C", "Si", "Si", "Si", "Si", "Si", "Si", "C", "C", "C", "C", "C", "C", "Si", "Si", "Si", "Si", "Si", "Si", "C", "C", "C", "C", "C", "C", "O", "Si", "Si", "Si", "Si", "O", "O", "O", "O", "O", "O", "O", "O", "Ru", "Ru", "Ru", "Ru", "O", "O", "O", "O", "O", "O", "O", "O", "Ru", "Ru", "Ru", "Ru", "O", "O", "O", "O", "O", "O", "O", "O", "Ru", "Ru", "Ru", "Ru", "O", "O", "O", "O"], "cartesian_positions_angstrom": [[-0.838, 6.223, -15.22], [1.516, 2.259, -15.136], [-2.683, 8.486, -14.661], [-0.844, 4.405, -14.609], [-0.468, 8.058, -14.46], [1.47, 4.099, -14.401], [0.088, 10.156, -14.154], [1.466, 7.396, -14.149], [2.775, 5.467, -13.881], [1.666, 6.391, -12.82], [0.011, 10.504, -12.58], [1.409, 4.787, -12.067], [0.022, 1.414, -12.058], [0.218, 7.041, -12.061], [-1.696, 4.451, -11.993], [-1.368, 9.818, -11.985], [-3.249, 7.168, -11.942], [1.516, 4.492, -10.431], [-0.001, 1.739, -10.415], [0.03, 7.108, -10.41], [-1.548, 4.451, -10.363], [-1.541, 9.766, -10.328], [-3.074, 7.098, -10.311], [0.006, 3.537, -9.842], [3.053, 3.57, -9.786], [-1.516, 6.229, -9.78], [1.54, 0.892, -9.741], [-0.004, 8.871, -9.73], [1.54, 6.23, -9.723], [0.006, 3.546, -7.9], [3.068, 3.565, -7.879], [-1.531, 6.221, -7.868], [1.54, 6.221, -7.855], [1.538, 0.893, -7.85], [-0.002, 8.875, -7.847], [-1.53, 2.669, -7.256], [1.537, 2.671, -7.253], [0.001, 5.321, -7.26], [4.607, 2.669, -7.254], [-3.071, 5.333, -7.24], [-1.54, 7.991, -7.236], [-3.073, 5.331, -5.345], [-1.538, 7.992, -5.342], [-1.534, 2.666, -5.353], [0.001, 5.325, -5.353], [-0.003, 0.003, -5.351], [1.538, 2.669, -5.35], [0.001, 8.884, -4.722], [1.537, 0.89, -4.724], [1.54, 6.215, -4.726], [-1.535, 6.216, -4.72], [3.076, 3.555, -4.723], [0.0, 3.553, -4.721], [0.0, 8.882, -2.831], [1.538, 0.888, -2.831], [1.538, 6.217, -2.831], [-1.538, 6.217, -2.831], [3.077, 3.553, -2.831], [0.0, 3.553, -2.831], [-1.538, 9.77, -2.204], [0.0, 1.776, -2.204], [0.0, 7.105, -2.204], [-3.077, 7.105, -2.204], [1.538, 4.441, -2.204], [-1.538, 4.441, -2.204], [-1.538, 9.77, -0.317], [0.0, 1.776, -0.317], [0.0, 7.105, -0.317], [-3.077, 7.105, -0.317], [1.538, 4.441, -0.317], [-1.538, 4.441, -0.317], [-3.077, 5.329, 0.307], [-1.538, 7.993, 0.307], [-1.538, 2.664, 0.307], [0.0, 5.329, 0.307], [0.0, 0.0, 0.307], [1.538, 2.664, 0.307], [-3.077, 5.329, 2.2], [-1.538, 7.993, 2.2], [-1.538, 2.664, 2.2], [0.0, 5.329, 2.2], [0.0, 0.0, 2.2], [1.538, 2.664, 2.2], [-1.538, 9.77, 2.831], [0.0, 1.776, 2.831], [0.0, 7.105, 2.831], [-3.077, 7.105, 2.831], [1.538, 4.441, 2.831], [-1.538, 4.441, 2.831], [-1.544, 9.78, 4.711], [-0.001, 1.773, 4.74], [0.003, 7.094, 4.714], [-3.061, 7.111, 4.704], [1.536, 4.44, 4.731], [-1.546, 4.424, 4.729], [0.01, 8.9, 5.269], [1.557, 0.878, 5.392], [1.518, 6.213, 5.363], [-1.544, 6.211, 5.347], [3.075, 3.538, 5.357], [0.003, 3.551, 5.352], [0.017, 8.901, 7.102], [-1.559, 6.192, 7.233], [-0.09, 3.516, 7.259], [3.056, 3.62, 7.269], [-3.044, 8.879, 7.3], [1.55, 6.169, 7.292], [3.051, 5.323, 7.83], [-1.425, 7.982, 7.815], [1.48, 8.002, 7.832], [1.512, 2.676, 7.892], [-0.057, 5.305, 7.906], [-0.005, 10.641, 7.892], [-0.864, 8.022, 9.171], [0.891, 7.97, 9.594], [1.401, 2.709, 9.705], [-0.289, 5.283, 9.738], [4.5, 2.657, 9.726], [-1.813, 5.397, 10.316], [0.554, 1.398, 10.312], [2.942, 2.606, 10.333], [0.546, 3.963, 10.411], [0.68, 6.509, 10.393], [0.666, 9.387, 10.521], [2.896, 5.104, 11.582], [-1.87, 8.104, 11.636], [-2.15, 6.391, 12.232], [1.324, 5.717, 12.301], [-0.014, 2.283, 12.289], [-1.185, 9.661, 12.323], [1.845, 2.444, 13.006], [-0.138, 0.539, 13.022], [-2.509, 4.63, 13.05], [-0.411, 6.295, 13.057], [-0.505, 8.991, 14.022], [1.8, 5.05, 14.069], [-2.508, 7.142, 14.031], [-0.242, 3.209, 13.998], [-4.142, 7.896, 14.806], [-1.864, 3.938, 14.838], [1.598, 3.255, 14.799], [-0.7, 7.209, 14.815], [1.452, 1.454, 15.531], [-0.858, 5.448, 15.589], [3.443, 3.31, 15.554], [1.125, 7.298, 15.609], [-3.575, 7.242, 16.597], [-1.26, 3.254, 16.591], [-0.962, 8.067, 16.576], [1.347, 4.069, 16.594], [-2.577, 8.791, 17.301], [-0.278, 4.799, 17.346], [3.19, 4.137, 17.295], [0.854, 8.139, 17.344], [2.98, 2.369, 18.067], [0.573, 6.377, 18.149], [0.384, 1.572, 18.051], [-1.968, 5.539, 18.07]]}, "structure_relaxed_in_r2scan": {"lattice_angstrom": [[4.615, 2.664, 0.0], [-4.615, 7.993, 0.0], [-1.221, 1.933, 34.464]], "species": ["O", "O", "Ru", "Ru", "Ru", "Ru", "O", "O", "O", "Si", "Si", "O", "O", "O", "O", "O", "O", "Si", "Si", "Si", "Si", "Si", "Si", "C", "C", "C", "C", "C", "C", "Si", "Si", "Si", "Si", "Si", "Si", "C", "C", "C", "C", "C", "C", "Si", "Si", "Si", "Si", "Si", "Si", "C", "C", "C", "C", "C", "C", "Si", "Si", "Si", "Si", "Si", "Si", "C", "C", "C", "C", "C", "C", "Si", "Si", "Si", "Si", "Si", "Si", "C", "C", "C", "C", "C", "C", "Si", "Si", "Si", "Si", "Si", "Si", "C", "C", "C", "C", "C", "C", "Si", "Si", "Si", "Si", "Si", "Si", "C", "C", "C", "C", "C", "C", "Si", "Si", "Si", "Si", "Si", "Si", "C", "C", "C", "C", "C", "C", "O", "Si", "Si", "Si", "Si", "O", "O", "O", "O", "O", "O", "O", "O", "Ru", "Ru", "Ru", "Ru", "O", "O", "O", "O", "O", "O", "O", "O", "Ru", "Ru", "Ru", "Ru", "O", "O", "O", "O", "O", "O", "O", "O", "Ru", "Ru", "Ru", "Ru", "O", "O", "O", "O"], "cartesian_positions_angstrom": [[-0.818, 6.206, -15.309], [1.56, 2.285, -15.262], [-2.797, 8.548, -14.67], [-0.808, 4.427, -14.608], [-0.546, 8.024, -14.544], [1.529, 4.126, -14.481], [0.068, 10.143, -14.16], [1.397, 7.387, -14.156], [2.774, 5.506, -13.884], [1.642, 6.412, -12.811], [0.007, 10.484, -12.581], [1.416, 4.799, -12.067], [0.025, 1.393, -12.066], [0.209, 7.03, -12.044], [-1.717, 4.469, -11.998], [-1.364, 9.799, -11.99], [-3.26, 7.148, -11.943], [1.514, 4.494, -10.433], [-0.001, 1.736, -10.423], [0.026, 7.104, -10.4], [-1.554, 4.45, -10.37], [-1.54, 9.762, -10.332], [-3.076, 7.092, -10.311], [-0.0, 3.536, -9.851], [3.051, 3.568, -9.796], [-1.519, 6.224, -9.777], [1.542, 0.889, -9.75], [-0.006, 8.866, -9.724], [1.539, 6.228, -9.715], [0.007, 3.545, -7.905], [3.064, 3.563, -7.89], [-1.535, 6.221, -7.869], [1.547, 6.219, -7.855], [1.536, 0.887, -7.86], [-0.001, 8.873, -7.848], [-1.525, 2.664, -7.252], [1.537, 2.664, -7.256], [0.002, 5.323, -7.265], [4.602, 2.669, -7.252], [-3.071, 5.331, -7.233], [-1.541, 7.993, -7.234], [-3.074, 5.329, -5.343], [-1.54, 7.99, -5.344], [-1.53, 2.666, -5.353], [-0.0, 5.324, -5.36], [-0.004, 0.002, -5.351], [1.536, 2.666, -5.355], [-0.001, 8.882, -4.721], [1.537, 0.889, -4.723], [1.538, 6.212, -4.726], [-1.534, 6.214, -4.718], [3.073, 3.554, -4.724], [0.003, 3.555, -4.721], [0.0, 8.882, -2.831], [1.538, 0.888, -2.831], [1.538, 6.217, -2.831], [-1.538, 6.217, -2.831], [3.077, 3.553, -2.831], [0.0, 3.553, -2.831], [-1.538, 9.77, -2.204], [0.0, 1.776, -2.204], [0.0, 7.105, -2.204], [-3.077, 7.105, -2.204], [1.538, 4.441, -2.204], [-1.538, 4.441, -2.204], [-1.538, 9.77, -0.317], [0.0, 1.776, -0.317], [0.0, 7.105, -0.317], [-3.077, 7.105, -0.317], [1.538, 4.441, -0.317], [-1.538, 4.441, -0.317], [-3.077, 5.329, 0.307], [-1.538, 7.993, 0.307], [-1.538, 2.664, 0.307], [0.0, 5.329, 0.307], [0.0, 0.0, 0.307], [1.538, 2.664, 0.307], [-3.077, 5.329, 2.2], [-1.538, 7.993, 2.2], [-1.538, 2.664, 2.2], [0.0, 5.329, 2.2], [0.0, 0.0, 2.2], [1.538, 2.664, 2.2], [-1.538, 9.77, 2.831], [0.0, 1.776, 2.831], [0.0, 7.105, 2.831], [-3.077, 7.105, 2.831], [1.538, 4.441, 2.831], [-1.538, 4.441, 2.831], [-1.549, 9.782, 4.71], [-0.006, 1.776, 4.739], [-0.001, 7.095, 4.717], [-3.066, 7.113, 4.705], [1.533, 4.44, 4.733], [-1.55, 4.429, 4.731], [0.004, 8.902, 5.266], [1.549, 0.882, 5.383], [1.513, 6.216, 5.364], [-1.55, 6.212, 5.351], [3.073, 3.538, 5.361], [-0.0, 3.555, 5.356], [0.008, 8.911, 7.096], [-1.567, 6.184, 7.243], [-0.088, 3.523, 7.266], [3.054, 3.626, 7.269], [-3.058, 8.89, 7.285], [1.548, 6.173, 7.29], [3.05, 5.329, 7.85], [-1.443, 7.988, 7.788], [1.467, 8.004, 7.846], [1.516, 2.679, 7.886], [-0.054, 5.31, 7.912], [-0.007, 10.649, 7.882], [-0.914, 8.036, 9.159], [0.806, 7.98, 9.564], [1.444, 2.712, 9.694], [-0.228, 5.282, 9.748], [4.53, 2.678, 9.712], [-1.709, 5.419, 10.396], [0.612, 1.398, 10.318], [2.981, 2.626, 10.338], [0.616, 3.97, 10.407], [0.732, 6.533, 10.395], [0.68, 9.386, 10.504], [2.955, 5.137, 11.632], [-1.833, 8.119, 11.67], [-2.078, 6.402, 12.223], [1.377, 5.75, 12.309], [0.06, 2.294, 12.298], [-1.14, 9.695, 12.328], [1.903, 2.465, 13.024], [-0.069, 0.557, 13.026], [-2.432, 4.655, 13.063], [-0.347, 6.33, 13.059], [-0.465, 9.002, 14.035], [1.852, 5.06, 14.066], [-2.465, 7.174, 14.029], [-0.192, 3.217, 14.027], [-4.093, 7.909, 14.813], [-1.799, 3.948, 14.838], [1.65, 3.277, 14.819], [-0.643, 7.242, 14.816], [1.488, 1.478, 15.551], [-0.827, 5.487, 15.586], [3.492, 3.321, 15.57], [1.191, 7.312, 15.607], [-3.524, 7.248, 16.578], [-1.21, 3.274, 16.601], [-0.919, 8.088, 16.578], [1.384, 4.107, 16.601], [-2.538, 8.793, 17.31], [-0.244, 4.827, 17.338], [3.247, 4.157, 17.328], [0.91, 8.163, 17.353], [3.016, 2.369, 18.069], [0.631, 6.406, 18.124], [0.443, 1.56, 18.076], [-1.908, 5.555, 18.089]]}}], "notes_on_the_results": {"notes": ["a negative interface energy may mean that the two crystals gain by reacting, or may come from where a free chemical potential was put in its range. The barrier is that of the arrangements found, and another search could give a different one", "the search could add or remove atoms at the chemical potentials given, as if from a reservoir, and the interface energy includes what that gained; had the two crystals been their only source, with pure elements left over, the same cells would give −1.91 J/m², or less if those elements reacted in turn"]}, "run_times": ["structure search with the learned potential PET-MAD, 2 runs (158 to 198 atoms): 678 to 788 s each on 16 vCPUs (AMD EPYC).", "r²SCAN relaxation in our DFT code (158 atoms): 403 s on 16 vCPUs (Intel Xeon).", "r²SCAN single point in our DFT code (158 atoms): 537 s on 16 vCPUs (Intel Xeon)."]}